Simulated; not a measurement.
{"formula": "ZrOs", "space_group": "Pm-3m", "property": "shifts of the vibrations at Γ with pressure", "method": {"name": "harmonic modes at Γ, from force constants by perturbation theory in r²SCAN, in cells with 2% less and more volume, with the shape and atoms relaxed", "program": "The DFT code, with our own scripts for the modes and their slopes", "known_error": "In our only test on a metal, Sb, the slope was nearly twice the measured one, while in 14 insulators without moments, half of 62 measured slopes, all under 10 cm⁻¹ per GPa, were met within 0.4."}, "notes": ["A Grüneisen parameter is −d ln ν/d ln V, and a slope is that times the frequency over the bulk modulus, both at zero pressure and 0 K.", "In our tests on 20 non-magnetic metals in r²SCAN, 1.5 times the k-points along each axis changed the highest line's Grüneisen parameter by 3% or less in 18, and by 10 and 14% in the other two.", "In our tests, two codes' Grüneisen parameters differed by up to 0.15 for lines above 170 cm⁻¹, and mostly by up to 0.4 for those from 90 to 150, and none under 90 was compared.", "The k-points can move a metal's low modes far: in our tests a denser mesh raised one by half in one metal, and made a large imaginary one real in another.", "The values leave out spin–orbit coupling."], "caution": "Some of these results are doubtful; see the notes after them.", "values": {"highest_mode_slope_cm-1_per_GPa": 2.0, "highest_mode_gruneisen_parameter": 2.39, "least_gruneisen_parameter_of_modes_from_50_cm-1": 2.39, "modes": [{"frequency_cm-1": 183, "symmetry": "T1u", "allowed_in": "infrared", "gruneisen_parameter": 2.39, "slope_cm-1_per_GPa": 2.0, "kinetic_energy_and_motion": "Zr 68%, Os 32%"}], "bulk_modulus_GPa": 218}, "structure": {"cell": {"a": 3.273}, "sites": [["Zr", "1a", 0, 0, 0], ["Os", "1b", 0.5, 0.5, 0.5]], "relaxed_in": "r²SCAN", "starting_structure": "a measured one from the Crystallography Open Database"}, "ground_state": {"method": "r²SCAN", "program": "dft", "energy_above_hull_meV_per_atom": 0, "magnetic_order": "none"}, "notes_on_the_results": {"notes": ["If it's really a metal, free electrons largely hide the infrared lines.", "A separate calculation of its harmonic spectrum, by frozen waves, found no imaginary mode at its own wavevectors."]}, "run_times": {"this_property": ["r²SCAN relaxation in a fixed cell, 3 runs (2 atoms, 6,912 k-points, 1 step): 9 s each on 4 vCPUs (Intel Xeon), summing to 27 s.", "r²SCAN DFPT Γ-point phonons with their ground state, 3 runs (2 atoms, 5,488 k-points): 26 to 35 s each on 16 vCPUs (Intel Xeon), summing to 92 s.", "Together these used 26 vCPU-minutes."]}}